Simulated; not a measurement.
{"formula": "Cu2AsSe2S", "space_group": "Cmc2_1", "property": "orbital make-up of the electronic states", "method": {"name": "r²SCAN, with Löwdin's projections of the states", "program": "our DFT code", "known_error": "In our tests on 61 crystals, our DFT code and VASP agreed within 0.05 eV on a centre and 1 point on a share nine times in ten, but another choice of orbitals often changes a share by 10 to 60% of itself, and typically moves a centre by 0.1 eV, or by 0.3 for an early metal's d and 0.7 for a metal's p."}, "notes": ["Our DFT code projects the states on free atoms' orbitals, made orthogonal by Löwdin's method, and our own script averages over energy, so counts and shares are approximate.", "A shell's centre is the mean energy of the middle 80% of its filled states, over all its element's atoms, and its marks are the means around their 10% and 90% points. Its count includes its share of the bonds, so a formally empty shell has one too.", "Energies are from the Fermi level, and states are counted down to −12 eV, or −17 for As 4s, As 4p, Se 4p and S 3p. A shell may have gaps between its marks, so its centre is a mean and needn't be a level. Weight in a distant band can pull a mark far out, and the centre too.", "Densities of states are of both spins, and are converged to about 5%, except beside narrow peaks and in dips. Those at the Fermi level are averaged over about 0.1 eV, so beside a steep edge they take in its tail.", "The rest of the states lies in shells that aren't named, such as most elements' outer s, or in no orbital, as between the atoms. Most metals' empty p shells aren't projected on, so their neighbours' counts and shares take in part of that weight.", "These states are calculated without spin–orbit coupling, which would split Se 4p."], "structure": {"cell": {"a": 11.201, "b": 7.502, "c": 6.293}, "sites": [["Cu", "8b", 0.1687, 0.1563, 0], ["As", "4a", 0, 0.31, 0.4935], ["Se", "8b", 0.1751, 0.148, 0.6234], ["S", "4a", 0, 0.2574, 0.1452]], "relaxed_in": "r²SCAN", "starting_structure": "a calculated one from the Alexandria database"}, "values": {"filled_shells": {"Cu 3d": {"electrons_per_atom": 9.7, "centre_eV": -2.31, "lower_mark_eV": -3.9, "upper_mark_eV": -1.0}, "As 4s": {"electrons_per_atom": 1.8, "centre_eV": -10.82, "lower_mark_eV": -15.0, "upper_mark_eV": -3.2}, "As 4p": {"electrons_per_atom": 2.8, "centre_eV": null, "lower_mark_eV": null, "upper_mark_eV": -1.2}, "Se 4p": {"electrons_per_atom": 4.6, "centre_eV": -3.5, "lower_mark_eV": -5.8, "upper_mark_eV": -0.6}, "S 3p": {"electrons_per_atom": 4.7, "centre_eV": -3.51, "lower_mark_eV": -6.4, "upper_mark_eV": -0.6}}, "states_at_the_fermi_level_per_eV_per_atom": 0.56, "mean_states_per_eV_per_atom_in_ranges_from_the_fermi_level": {"−1.5 to 0 eV": 0.84, "−0.3 to 0 eV": 0.68, "0 to 0.3 eV": 0.4, "0 to 1.5 eV": 0.11}, "shares_at_the_fermi_level_percent": {"Se 4p": 39, "Cu 3d": 33, "S 3p": 18, "As 4p": 4, "As 4s": 2, "the rest": 4}, "states_at_the_fermi_level_per_eV_per_atom_of_its_element": {"Cu 3d": 0.56, "As 4s": 0.075, "As 4p": 0.13, "Se 4p": 0.66, "S 3p": 0.6}}, "ground_state": {"method": "r²SCAN", "program": "our DFT code", "energy_above_hull_meV_per_atom": 51, "magnetic_order": "none"}, "notes_on_the_results": {"notes": ["Part of As 4p lies far down, among the s bands, which pull its lower mark down to −11.1 eV, and can pull its centre too, which comes out at −4.35 eV, so neither is given as a value.", "Within 1.5 eV of the Fermi level the density of states, per eV and atom and averaged over about 0.1 eV, is highest (1.39) at the lower end of that range. Within 1.5 eV of the Fermi level it is lowest (0.000) at +1.20 eV."]}, "run_times": {"this_property": ["Our DFT code, r²SCAN single point with density of states (12 atoms, 6×6×6 k-mesh, 11×11×11 k-mesh for the density of states): 56 s on 16 vCPUs (AMD EPYC)."]}}